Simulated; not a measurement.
{"property": "migration barrier of a dopant or an impurity", "host": "YOF", "host_structure": "rhombohedral", "guest": "Co", "defect": "interstitial Co", "charge": 1, "unpaired_electrons": 2, "choice_of_charge": "A rough first look in r²SCAN tried the charges +3, +2, +1 and 0. This one was taken as the lowest of those over part of the gap. It needn't be the stable one at a given Fermi level.", "definition": "The highest point of the lowest path that was found on which the guest can travel without end in at least one direction, counted from the defect's lowest form (a form is a relaxed local minimum), at a fixed charge and spin. As for diffusion in equilibrium, the path needn't pass through that form, though a guest that starts there has to get out of it first. The guest may take a host atom's site while that atom stays beside it (within 3.3 Å for the lowest form, unless the path has a lower one, and about 4.7 Å on the way, or 0.3 Å more in the larger cell). It leaves out the energy to form the defect, and any trapping at others.", "method": "Plane-wave PAW DFT in our DFT code, on the host's r²SCAN lattice, with the supercell fixed and all atoms free. Forms were relaxed from many starts and joined by climbing-image elastic bands, in r²SCAN at 420 eV, in 96 sites with one mean-value k-point. The search then went on from its low forms and hops in 288 sites with the Γ point. In all it took 50 relaxations and 11 bands in r²SCAN. r²SCAN's barrier is from single points on the deciding structures, at 520 eV with one mean-value k-point. HSE06's adds to each of those the change from r²SCAN to HSE06 in the 96-site cell, where both relaxed the forms and the bands. HSE06 had no search of its own. The number of unpaired electrons was held, and a path on which it changes could be lower. A charged cell has a uniform background, and no correction, which would nearly cancel in a barrier. There is no zero-point, thermal, spin–orbit or added dispersion term.", "known_errors": "Against measured barriers of interstitials, r²SCAN missed 13 in covalent semiconductors, mostly silicon, by 0.11 eV on average (at worst 0.75 too low); 5 of H, Li and He in TiO₂, SnO₂ and In₂O₃ by 0.42 eV on average (at worst 1.15 too low); and 10 loosely measured ones, most in nitrides, by 0.43 eV on average (at worst 1.15 too low). HSE06 did about as well. None was of a halogen or in HfO₂, ZrO₂ or Al₂O₃, and a measured barrier can include trapping or be along a harder direction. The search can miss a lower form or path. A second one, with other random starts and twice the effort, moved 3 of 97 barriers by over 0.1 eV. VASP, on the same structures, came within 0.02 eV of 18 r²SCAN barriers of closed-shell defects in hosts with a gap, on average, and 0.11 at worst.", "doubts": ["Some of these results are doubtful; see the notes after them."], "migration_barrier_eV": {"r2SCAN": 2.12, "HSE06": 2.14}, "r2SCAN_barrier_is_for_travel": "within the (0 0 1) plane", "directions": {"about": "These are r²SCAN's as relaxed, and those by extent count from form A. Directions and planes are in the conventional cell, and stand for their equivalents, which together may span more dimensions than one path does. All but the lowest had a lighter search, and so are upper bounds.", "r2SCAN_barriers_by_extent_of_travel_eV": {"within the (0 0 1) plane": 2.13, "in all three dimensions": 2.92}}, "path": {"about": "Structures and energies here are r²SCAN's as relaxed, before the final single points, and energies count from form A. A letter stands for all of a form's copies by symmetry, and a hop may be taken either way. Up to five of the lowest forms are listed, with those on the path. Other atoms than those named may lie well off their sites.", "forms": {"A": {"r2SCAN_energy_eV": 0.0, "is": "Co between the sites. Nearest to the guest are 6 O at 2.26 Å, 2 F at 2.62 Å and 6 Y at 2.73 Å."}, "B": {"r2SCAN_energy_eV": 0.17, "is": "Co between the sites. Nearest to the guest are 2 O at 2.10 to 2.11 Å and 6 F at 2.26 to 2.44 Å."}}, "hops": [{"hop": 1, "between": ["A", "A"], "largest_moves": "Co by 3.8 Å", "r2SCAN_energies_along_it_eV": [0.0, 0.36, 1.0, 1.91, 2.13, 2.12, 1.98, 1.05, 0.37, 0.0], "is_the_highest": true, "its_moments_or_occupations_change_on_the_way": true}], "a_sequence_of_hops_that_repeats": [1], "at_the_highest_saddle": "Nearest to the guest are 2 O at 1.74 Å."}, "r2SCAN_as_relaxed_by_sites_in_the_supercell_eV": {"96": 2.11, "288": 2.13, "96, for the larger cell's form and saddle": 2.11}, "structures": {"about": "The cells are the host's r²SCAN ones. The atoms are those within 4.5 Å of the guest, in Å from it, as r²SCAN relaxed them. The saddle needn't lie beside the lowest form.", "space_group": "R-3m (166)", "conventional_cell_ang": [[3.796, 0.0, 0.0], [-1.898, 3.288, 0.0], [0.0, 0.0, 18.905]], "supercell_ang": [[15.185, 0.0, 0.0], [7.593, 13.151, 0.0], [0.0, 0.0, 18.905]], "lowest_form": ["Co 0.00 0.00 0.00", "O 1.81 1.04 -0.86", "O 0.00 2.08 0.86", "O 1.81 -1.04 0.86", "O -1.81 1.04 -0.86", "O 0.00 -2.09 -0.86", "O -1.81 -1.04 0.86", "F 0.00 0.00 -2.62", "F 0.00 0.00 2.62", "Y 1.96 1.13 1.52", "Y 0.00 2.26 -1.52", "Y 1.96 -1.13 -1.52", "Y -1.96 -1.13 -1.52", "Y -1.96 1.13 1.52", "Y 0.00 -2.26 1.52", "O 3.79 2.19 0.85", "O 0.00 4.38 -0.85", "O 3.79 -2.19 -0.85", "O -3.79 2.19 0.85", "O 0.00 -4.38 0.85", "O -3.79 -2.19 -0.85", "F 0.00 2.23 -3.87", "F 0.00 -2.24 3.86", "F -1.94 1.12 3.86", "F 1.94 -1.12 -3.87", "F 1.94 1.12 3.87", "F -1.94 -1.12 -3.87"], "highest_saddle": ["Co 0.00 0.00 0.00", "O 0.83 -0.74 -1.33", "O -1.04 0.34 1.35", "Y -1.36 0.40 -1.95", "Y 1.04 -0.97 1.96", "O -1.19 2.38 -0.86", "O 2.68 0.15 0.87", "F 0.66 1.51 -2.62", "F 0.99 1.33 2.63", "O -2.96 -0.68 -0.87", "Y -1.14 2.57 1.47", "O 0.90 -2.91 0.88", "Y 2.81 0.29 -1.46", "F -1.20 -1.85 -2.58", "F -0.99 -1.98 2.59", "Y -3.01 -0.77 1.45", "Y 0.85 -3.00 -1.44", "O 0.78 3.54 0.86", "O 2.69 2.43 -0.85", "Y 0.78 3.54 -1.41", "Y 2.69 2.44 1.42", "F -3.06 1.45 2.49", "F 2.80 -1.93 -2.48", "O -2.96 -2.93 0.85", "O -1.05 -4.03 -0.85", "F -1.14 0.32 -4.10", "F 0.86 -0.83 4.10", "F -3.14 1.48 -2.63", "F 2.86 -1.98 2.63", "Y -2.97 -2.96 -1.41", "Y -1.06 -4.06 1.42"]}, "notes_on_the_results": {"doubts": ["In r²SCAN the search met a form with two or more host atoms on other elements' sites, 1.6 eV under the path's top. It doesn't follow such forms, and a path through them could be lower."]}, "warnings_in_any_run_including_those_set_aside": {"cutoff_below_recommended": "The cutoff of 420 eV is below the recommended 500 eV.", "changed_orbitals": "An atom's p, d or f electrons moved to other orbitals or atoms between two SCF runs.", "changed_spin": "The magnetic moment of an atom or the cell changed by 0.4 Bohr magnetons between two SCF runs.", "neb_electronic_states": "The barrier may be based on energies from two different electronic states."}, "run_times": ["a first look at one charge, with several r²SCAN relaxations side by side, in our DFT code (97 atoms): 679 s on 16 vCPUs (AMD EPYC).", "a stretch of the search, which is many r²SCAN relaxations and elastic bands, in our DFT code (97 atoms): 5,153 s on 16 vCPUs (AMD EPYC).", "r²SCAN single point, in our DFT code, 4 runs (97 atoms): 18 to 37 s each on 16 vCPUs (AMD EPYC).", "a stretch of the search, which is many r²SCAN relaxations and elastic bands, in our DFT code (289 atoms): 4,088 s on 32 vCPUs (AMD EPYC).", "r²SCAN single point, at the higher cutoff and on the finer mesh, in our DFT code, 3 runs (289 atoms): 226 to 517 s each on 16 vCPUs (AMD EPYC).", "relaxations in r²SCAN and then in HSE06, in our DFT code, 2 runs (97 atoms): 156 to 346 s each on 16 vCPUs (AMD EPYC).", "elastic bands in r²SCAN and then in HSE06, with their ends' relaxations, in our DFT code (97 atoms): 2,557 s on 16 vCPUs (AMD EPYC).", "HSE06 single point, in our DFT code (97 atoms): 252 s on 16 vCPUs (AMD EPYC)."]}